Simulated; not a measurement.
{"formula": "TlDySe2", "space_group": "R-3m", "property": "point defect", "of": {"defect": "interstitial Tl"}, "method": {"name": "r²SCAN+rVV10 supercell at one k-point, searched from several starting structures in PBEsol, corrected for its size, and set against HSE06's band edges", "program": "VASP 6.6.1, with our DFT code for the band edges and the permittivity, and pydefect 0.10.1 for the correction"}, "notes": ["Charges from +1 to −3 were calculated, in a supercell of 48 atoms whose images lie 11.5 Å apart. There, at one mean-value k-point, away from Γ, VASP relaxed 14 defect structures with PBEsol, and then, with r²SCAN+rVV10, the best at each charge that the defect held. A relaxation stops, often at its first step in the second functional, once it is predicted to gain under 4 meV more in the first or 8 meV in the second, and that gain is counted. One that runs out of steps may have up to 50 meV left. The size correction (after Kumagai and Oba) uses a static permittivity of 19 to 25 by axis.", "Each charge's spin was chosen at a k-point that splits degenerate levels, and in PBEsol unless another came close there, so a higher one may be the true one. Only its likeliest places were calculated, so a lower one may have been missed. Only the nearest neighbours are listed, so longer bonds may be left out.", "The remaining notes are on the crystal's structure and ground state.", "Dy is calculated as trivalent, with its 4f electrons held in the core, so their moment and levels are left out. Its PAW file is pslibrary's, regenerated with an added f projector that was set by agreement with VASP.", "The gap in r²SCAN+rVV10 is typically 20 to 30% too narrow, by our tests.", "The ground state's values with spin–orbit coupling are our DFT code's without it, plus the changes that VASP finds in r²SCAN, since our DFT code can't add it with our PAW files that hold 4f electrons in the core."], "caution": "Some of these results are doubtful; see the notes after them.", "structure": {"cell": {"a": 4.127, "c": 23.085}, "sites": [["Tl", "3a", 0, 0, 0], ["Dy", "3b", 0, 0, 0.5], ["Se", "6c", 0, 0, 0.2353]], "relaxed_in": "r²SCAN+rVV10", "starting_structure": "a calculated one from the Materials Project"}, "values": {"host_band_gap_eV": 1.7, "stable_charges": [1, 0, -1], "transition_levels": [{"charges": "+1/0", "above_valence_band_eV": 0.97, "below_conduction_band_eV": 0.73}, {"charges": "0/-1", "above_valence_band_eV": 1.53, "below_conduction_band_eV": 0.17}], "formation_energy_with_fermi_level_at_valence_band_top_eV": {"+1": 1.29, "0": 2.26, "-1": 3.79}, "formation_energy_with_fermi_level_in_mid_gap_eV": 2.14, "growth_for_these_energies": {"favours_the_defect": "most", "chemical_potentials_from_elements_at_0_K_eV": {"Tl": 0.0}, "in_equilibrium_with": ["elemental Tl"]}, "opposite_growth": {"chemical_potentials_from_elements_at_0_K_eV": {"Tl": -0.83}, "in_equilibrium_with": ["elemental Se", "solid Dy₈Se₁₅ (structure by analogy)"], "adds_to_formation_energy_eV": 0.83}, "unpaired_electrons": {"+1": 0, "0": 1, "-1": 0}, "capture_of_a_carrier": {"charge_before": 0, "captures": "hole", "zero_phonon_line_eV": 0.97, "relaxation_energy_eV": 0.38, "mean_phonon_energy_meV": 9, "huang_rhys_factor": null, "classical_barrier_to_nonradiative_capture_eV": 0.22, "emission_peak_if_radiative_eV": 0.58, "emission_width_at_300_K_eV": 0.33}}, "ground_state": {"method": "r²SCAN+rVV10", "program": "our DFT code", "energy_above_hull_meV_per_atom": 0, "magnetic_order_without_4f_moments": "none"}, "notes_on_the_results": {"notes": ["Aligned by the mean electrostatic potential, HSE06's valence-band top lies 0.10 eV below r²SCAN+rVV10's, and its conduction-band bottom 0.16 eV above r²SCAN+rVV10's, whose gap is 1.44 eV with the supercell's settings. These values leave out spin–orbit coupling, which narrows the ground state's gap by 0.09 eV. The 4f electrons of Dy are held in the core, so any band edge, level or trapping that they would bring is left out. Unless it is said below, a deep level stays put while those edges move, so its depth changes by that edge's shift.", "At a charge of −1 the electron has a wide orbital made of the band's own states, so that electron's energy is counted from the conduction-band bottom, and moves with it from r²SCAN to HSE06.", "At a charge of +1, it has 4 Se at 3.00 to 3.05 Å, 3 Tl at 3.02 Å and 1 Dy at 3.45 Å. At a charge of 0, with one unpaired electron and 42% of the atoms' spin on two Tl, it has 3 Tl at 2.91 to 3.16 Å, 3 Se at 2.97 to 3.01 Å and 1 Dy at 3.67 Å, and one Tl atom has moved 1.4 Å away from it. At a charge of −1, it has 3 Tl at 2.90 to 3.10 Å, 3 Se at 3.00 Å and 1 Dy at 3.61 Å, and one Tl atom has moved 1.4 Å away from it.", "At a charge of −3 it or the atoms near it can rearrange, but the best such structure that was found misses being stable by 0.44 eV where it comes nearest: it has 3 Se at 2.87 to 3.26 Å and 3 Tl at 2.94 to 3.01 Å, and one Tl atom has moved 1.0 Å away from it.", "At a charge of 0 the defect can capture a hole from the valence-band top, which frees 0.97 eV. The atoms then move, by 19.4 amu^½ Å in mass-weighted distance, and give 0.38 eV to phonons, so the emission peaks at 0.58 eV. Of that relaxation, 0.14 eV is the correction for the cell's size, mostly for the ions' polarisation beyond it. The motion and its forces are only those within the cell. By the forces that set off that motion, the phonons' mean energy is 9 meV, and so the Huang–Rhys factor is 42. That makes the band 0.14 eV wide at half its height in the cold, and 0.33 eV at 300 K. The two states' parabolas cross 0.22 eV up, which is the classical barrier to capture without light. Any error in HSE06's gap passes into these energies. Stiff modes rule the phonons' mean energy, and far softer ones the atoms' motion, so that Huang–Rhys factor can't be trusted. In our tests in GaN, this method's emission peaks were 0.15 to 0.9 eV too low.", "These numbers aren't settled, and are only for information. With the Fermi level at the valence-band top, the formation energy came out at 5.59 eV at a charge of −2 and 7.62 eV at −3."], "on_the_method": {"known_error": "This sort of defect wasn't checked systematically, but donors' levels deeper than 0.1 eV were 0.4 eV from measured ones on average, and anion vacancies' 0.6 eV; formation energies were 0.5 eV off for Schottky and Frenkel pairs, nearly all in halides, and a like calculation of neutral oxygen vacancies was 0.8 eV off."}}, "run_times": {"this_property": ["Our DFT code, r²SCAN single point, 2 runs (4 atoms): 5 s (100 k-points) and 6 s (392 k-points) on 4 vCPUs (AMD EPYC).", "Our DFT code, r²SCAN single point with band energies, 4 runs (4 atoms): from 5 s (100 k-points, bands at 26 k-points) to 7 s (196 k-points, bands at 4 k-points) on 4 vCPUs, summing to 23 s.", "Our DFT code, HSE06 single point with band energies (4 atoms, 196 k-points, bands at 3 k-points): 51 s on 16 vCPUs (Intel Xeon).", "Our DFT code, r²SCAN DFPT Γ-point phonons, permittivity and Born charges with their ground state (4 atoms, 196 k-points, 256-point k-mesh for the field's response in a reduced basis, 2,376-point k-mesh for the sum of the electric susceptibility): 2.6 min on 16 vCPUs (Intel Xeon).", "pydefect, finite-size charge corrections, 22 runs: 2 to 3 s each on 4 vCPUs, summing to 48 s.", "Its runs, timed or not, include those on the perfect crystal, and any on an element, but not those behind its hull of competing phases."]}}